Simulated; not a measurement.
{"formula": "La2MgIr4P3", "space_group": "P-4m2", "property": "plasma frequency and Fermi velocity", "method": {"name": "r²SCAN", "program": "The DFT code and BoltzTraP2 26.3.1", "known_error": "In our tests on 28 metals, its plasma frequencies missed the measured ones by 13% in the median and were mostly too high, most of all in the magnets Fe and FeSn, at 1.7 and 2.6 times the measured."}, "notes": ["BoltzTraP2 interpolated the bands from 126 irreducible k-points. The sums over the Fermi surface are at 300 K, without spin–orbit coupling. The plasma frequency is Drude's, unscreened. All electrons are taken to have one mean free path λ, which isn't calculated. Correlations that make electrons heavier are left out."], "values": {"plasma_frequency_eV": 2.95, "rms_fermi_velocity_1e5_m_per_s": 4.18, "resistivity_times_mean_free_path_1e-16_ohm_m2": 24.7, "lowest_plasma_frequency_eV": 2.74, "highest_plasma_frequency_eV": 3.05, "resistivity_times_mean_free_path_along_best_axis_1e-16_ohm_m2": 23.5, "resistivity_times_mean_free_path_along_worst_axis_1e-16_ohm_m2": 27.6}, "structure": {"cell": {"a": 4.066, "c": 10.59}, "sites": [["La", "2g", 0, 0.5, 0.2535], ["Mg", "1a", 0, 0, 0], ["Ir", "1c", 0.5, 0.5, 0.5], ["Ir", "1d", 0, 0, 0.5], ["Ir", "2g", 0, 0.5, 0.8458], ["P", "1b", 0.5, 0.5, 0], ["P", "2g", 0, 0.5, 0.6275]], "relaxed_in": "r²SCAN", "starting_structure": "a calculated one from the Alexandria database"}, "ground_state": {"method": "r²SCAN", "program": "dft", "energy_above_hull_meV_per_atom": 73, "magnetic_order": "none"}, "notes_on_the_results": {"notes": ["The plasma frequency is 3.05 eV in the ab plane and 2.74 along c, with a root mean square of 2.95. On their own k-mesh, these sums have 0.33 states per eV and atom at the Fermi level.", "The resistivity times λ is 23.5 × 10⁻¹⁶ Ω m² in the ab plane and 27.6 along c, with a harmonic mean of 24.7."]}, "run_times": {"this_property": ["r²SCAN single point with band energies (10 atoms, 256 k-points, bands at 50 k-points): 20 s on 4 vCPUs (AMD EPYC).", "r²SCAN single point with band energies, 2 runs (10 atoms, 256 k-points): 11 s (bands at 126 k-points) and 24 s (bands at 320 k-points) on 16 vCPUs (AMD EPYC).", "BoltzTraP2, band interpolation and Boltzmann transport, 2 runs (10 atoms, 6 bands): 2 s (50 irreducible k-points) and 3 s (126 irreducible k-points) on 4 vCPUs (AMD EPYC).", "Together these used 11 vCPU-minutes."]}}